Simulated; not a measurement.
{"fragment": "Al(CH3CH(CH3)O)(N(CH3)2)", "formula": "AlC5H13NO", "face": "Al₃Ti(110)", "about": "Part of a network of reactions for the thermal atomic layer deposition of Al3Ti on itself. The slab was cut from the crystal at rev-vdW-DF2's lattice (a = 3.833, c = 8.610 Å), and is 8.1 Å thick, with its lowest 57% of atoms held and Al outermost. In rev-vdW-DF2 it had the lowest surface energy of 23 endings of 9 low-index faces that aren't polar, each in its smallest cell, at chemical potentials midway between those of the film's equilibria with its two neighbouring solids. In rev-vdW-DF2's tests of this slab with Cl, CO and an adatom, a finer k-mesh than the energies' moved an energy of adsorption by up to 0.03 eV (1.9%), a wider cell (where the site was the same) by 0.007 eV (0.5%), and more held layers by 0.07 eV (4.5%), where the percentages are of those energies' mean size.", "method": "Plane-wave PAW DFT. rev-vdW-DF2 made the structures and vibrations, from starts that learned potentials proposed, and r²SCAN+rVV10, optB88-vdW and RPBE are single points on those structures. optB88-vdW is close kin to rev-vdW-DF2, so their agreement shows little, and RPBE has no dispersion, so it binds large fragments too weakly. A star marks what is adsorbed. Each fragment is alone in its cell on a clean face, where a film that grows is crowded and rough. Energies are electronic, with no zero-point energy unless they say so. The slab is Al66Ti18, with its lowest 48 atoms held, in a cell of 1.40 nm² by 27.5 Å, with a dipole correction. Its k-mesh is 2×2 shifted for structures and 3×3 shifted for energies, which are extrapolated from a Gaussian smearing of 0.2 eV. Each energy had a search for lower electronic states. rev-vdW-DF2's also tested for a magnet, and the other methods have spin only where it found one. Free molecules and solids were relaxed in rev-vdW-DF2 too, in cells and meshes of their own, and each method has one cutoff for them and the slab. Atoms count as bonded within 1.22 times the sum of their covalent radii plus 0.1 Å, and hollows of different stacking aren't told apart. Wavenumbers are with the slab held still, so by the reduced mass the stretch of a bond to one of its atoms is too low, by up to about half where that atom is much the lighter.", "search": "The learned potential PET-MAD relaxed 112 starts, which were made by docking it at random sites. It then tried 96 changes to the lowest. Another learned potential relaxed 144 more starts. DFT relaxed 5 of the proposed structures.", "known_errors": ["Against 9 binding energies of H, O and small molecules on Ru, Rh and Ir, derived from measurements, the mean absolute error was 0.33 eV (29% of the mean size) in rev-vdW-DF2, 0.49 (43%) in r²SCAN+rVV10, 0.33 (29%) in optB88-vdW and 0.29 (25%) in RPBE. In rev-vdW-DF2, all of them were too strong. RPBE's error is mostly that of NH₃ and two alkanes, which it binds too weakly or not at all. In rev-vdW-DF2, 7 differences between them of over 0.2 eV (0.61 on average) were 25% off, and 100% had the right sign. So rev-vdW-DF2 missed our pass mark (0.2 eV and 25%, with differences under 50% off and 85% right in sign). Trends between faces are barely tested. No measured case had a halogen, a precursor or a large ligand, or was on Mo or a compound.", "In all 26 whole reactions that were checked against tabulated enthalpies (of metal halides, carbonyls and RuO₄), all four methods put the way from the gaseous precursor to the film too far uphill, by a mean 1.6 to 1.9 eV a molecule (47% to 57% of the mean size). Their spread doesn't show this error, and how it's shared among the steps is unknown.", "A random 75 early fragments were searched again, about three times as hard and from another seed. In rev-vdW-DF2 that found a state over 0.1 eV lower (3% of a mean formation energy) in 6 of them, by at most 0.8 eV. The larger ones among them had had about 50 to 65 starts on PET-MAD, where later ones have 112."], "formation_energy_eV": {"reaction": "Al(solid) + 5 CH4(g) + H2O(g) + NH3(g) → Al(CH3CH(CH3)O)(N(CH3)2)* + 6 H2(g)", "rev-vdW-DF2": 0.87, "r²SCAN+rVV10": 1.24, "optB88-vdW": 0.59, "RPBE": 3.09, "range": "2.50 eV, 173% of their mean size (0.65 eV without RPBE)", "signs": "agree"}, "in_rev-vdW-DF2": {"bonded": "Al to 4 Al and 1 Ti; O to 1 Al; N to 1 Al", "bonds_to_the_slab_Å": {"Al1–Ti(s)": [2.56], "Al1–Al(s)": [2.75, 2.77, 2.83, 2.88], "O12–Al(s)": [2.0], "N17–Al(s)": [2.16]}, "own_bonds_Å": {"C2–C6": 1.52, "C6–C8": 1.52, "Al1–O12": 1.84, "C6–O12": 1.46, "Al1–N17": 1.94, "C13–N17": 1.48, "N17–C18": 1.48}, "bader_charge_e": -0.77, "bader_charges_e": {"Al1": 1.08, "C2": 0.03, "C6": 0.46, "C8": 0.01, "O12": -1.45, "C13": 0.29, "N17": -1.49, "C18": 0.29}, "work_function_eV": {"clean": 4.3, "with_it": 3.37}, "d_band_centre_of_the_bonded_atoms_when_clean_eV": 1.23, "largest_move_of_a_slab_atom_Å": 0.19, "poses_and_their_eV_above_it_on_the_structures_mesh": [["Al to 4 Al and 1 Ti; O to 1 Al; N to 1 Al", 0.0], ["Al to 4 Al and 1 Ti; O to 1 Al; N to 1 Al", 0.04]], "structure_Å": "Al1 0.00 0.00 1.20; C2 -0.83 -1.78 4.31; H3 -1.39 -1.98 5.24; H4 -0.19 -0.90 4.49; H5 -0.19 -2.64 4.09; C6 -1.79 -1.51 3.17; H7 -2.42 -2.41 2.99; C8 -2.69 -0.30 3.39; H9 -3.32 -0.45 4.27; H10 -3.34 -0.13 2.52; H11 -2.08 0.60 3.55; O12 -1.02 -1.34 1.94; C13 2.33 0.74 2.79; H14 3.06 1.56 2.98; H15 2.10 0.26 3.75; H16 2.82 0.00 2.13; N17 1.11 1.28 2.15; C18 0.49 2.27 3.04; H19 0.23 1.83 4.02; H20 -0.43 2.67 2.59; H21 1.18 3.12 3.22; Ti(s) 0.03 -0.03 -1.35; Al(s) -1.38 -2.17 0.16; Al(s) 1.44 2.11 0.18; Al(s) 1.42 -2.15 -0.08; Al(s) -1.37 2.11 -0.08"}, "run_times": ["a search for a fragment's poses with the learned potential PET-MAD (105 atoms): 1,076 s on 16 vCPUs (Intel Xeon).", "relaxations with a learned potential, and not DFT (105 atoms): 22 s on one shared H100.", "rev-vdW-DF2 relaxation of a slab, 6 runs (84 to 105 atoms): 22 to 1,029 s each on 16 vCPUs (AMD EPYC, Intel Xeon).", "rev-vdW-DF2 single point on a slab, with a search for lower electronic states, 3 runs (84 to 105 atoms): 15 to 332 s each on 16 vCPUs (AMD EPYC, Intel Xeon).", "r²SCAN+rVV10 single point on a slab, with a search for lower electronic states, 2 runs (84 to 105 atoms): 85 to 261 s each on 16 vCPUs (AMD EPYC, Intel Xeon).", "optB88-vdW single point on a slab, with a search for lower electronic states, 2 runs (84 to 105 atoms): 29 to 42 s each on 16 vCPUs (AMD EPYC).", "RPBE single point on a slab, with a search for lower electronic states, 2 runs (84 to 105 atoms): 21 to 37 s each on 16 vCPUs (AMD EPYC).", "rev-vdW-DF2 force constants of an adsorbate by finite differences in the DFT code, 4 runs (105 atoms): 398 to 776 s each on 16 vCPUs (AMD EPYC, Intel Xeon)."]}